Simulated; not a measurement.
{"step": "Ga–H → bare Ga + H on a nearby anion", "site": "a dangling bond on Ga, backed by three N", "place": "0.6 Å into the GaN from interface 1, the Ga face, (0001), of GaN under Si₃N₄", "stack": "Si₃N₄ on the polar faces of GaN", "series": ["the step X–H → bare X + H on a nearby anion (X is the site's own atom), at the dangling bonds in a stack of Si₃N₄ on the polar faces of GaN", "X–H → bare X + H on a nearby anion (X is the site's own atom), at the dangling bond that H160 leaves in a stack of Si₃N₄ on the polar faces of Al₀.₂₅Ga₀.₇₅N, and in stacks of the same bonding, by the channel's share of Al"], "model": "The clean cell has 292 atoms and is 11.5 × 11.5 Å in the plane. It repeats 12 Å of GaN and 11 Å of amorphous Si₃N₄, with no vacuum. In the plane the GaN has r²SCAN's lattice constant (a = 3.184 Å). The film is one small network of about 3.0 g/cm³, which stands in for the glass. 10% of its atoms are H, which its band edges and permittivity leave out. Interface 1 has 13 Ga–N bonds to the film. Interface 2 has seven N–Si bonds to the film, with three threefold N atoms left unbonded to it. Both faces' bonding was chosen by counting electrons, to fill every bond and to offset the crystal's polarisation. In r²SCAN the highest filled level, which lies mostly on N in the film, is 0.4 eV over the channel's valence edge. The cell has one twofold N atom, five fourfold N atoms and one fivefold Si atom. The cell is one of 48 networks that were annealed by switching bonds under a model of springs, with 21 H atoms on chosen sorts of site. The learned potential PET-MAD relaxed the lowest, and r²SCAN chose among eight for a low energy, a clean gap, a small field in the channel and a usual density. The cell was aged until 47 anneals and pushes with PET-MAD proposed nothing that r²SCAN put 0.01 eV lower. r²SCAN then relaxed its atoms and its period. A real interface has many local structures, and this is only one.", "method": "Plane-wave PAW DFT in our DFT code, with waves that fade out about a cutoff of 510 eV and end at 561, the one k-point (¼, ¼, ¼) and 0.01 eV of Gaussian smearing. A model of springs sketched routes for this step, with its possible partners and the sides from which they meet. A learned potential followed those, and proposed 4 routes. The meta-GGA r²SCAN took a single point at each one's top, and relaxed the ends of each, with all atoms free in a fixed lattice. It ran a climbing-image nudged elastic band of five inner images on 3 of them, and the one with about the lowest top is given, with a preference for the named bonds and for low ends. The screened hybrid HSE06 then relaxed that route's ends and band again. The values in the double range-separated hybrid HISS are single points on HSE06's structures. The values in the GGA RPBE are single points on r²SCAN's structures. The periodic images of each stage's fitted dipole are removed by this study's own model of layered dielectrics. Every functional's start, top and end were solved with a search for lower electronic states. This is one step at one site of one model, and another mechanism can be lower. The energies have no vibrations, tunnelling or temperature.", "known_errors": "Against 10 measured activation energies of H₂'s reaction with dangling bonds and of the H's loss, with zero-point terms, HSE06 was 0.35 eV off on average (16% of their size). That missed our marks, but beat predicting no change between like cases. The others' mean misses were: HISS 0.36 eV (17%), r²SCAN 0.39 eV (18%). At the Si and Ge of a channel, its barriers counted from H₂ in the gas were on average 0.33 eV too low (21%), and its energies to free an H atom 0.48 eV too high (18%). Some of the measured barriers count from H₂ dissolved in the oxide, which could move that first error by 0.1 eV (6%) either way. Those are all in Si, SiGe, SiC or SiO₂, and no other material's, passivant's or step's energy was checked. In 162 cases drawn at random, a wider search from another seed found a top over 0.1 eV lower in r²SCAN for 11, by up to 1.05 eV (65% of its barrier). In 124 cases, VASP's r²SCAN barrier on the same structures differed by 0.01 eV on average (0.9%).", "conventions": "The reaction energy is the end's less the start's. Each is this route's own local minimum, with the reactants or the products side by side, and their lowest form can lie well under it. Atoms keep their numbers in the clean stack, but for added ones and the site's own H, which follow those, and z runs across the layers. Each near atom is given in one periodic image, so a bond may cross the cell's edge. An IAO charge is an atom's charge in our DFT code's intrinsic atomic orbitals.", "bonds_in_HSE06": {"broken": ["Ga137–H293"], "formed": ["N241–H293"]}, "barrier_eV": {"HSE06": 2.62, "HISS": 2.93, "r²SCAN": 2.56, "RPBE": 2.31}, "reverse_barrier_eV": {"HSE06": 1.35, "HISS": 1.44, "r²SCAN": 1.3, "RPBE": 1.27}, "reaction_energy_eV": {"HSE06": 1.27, "HISS": 1.5, "r²SCAN": 1.26, "RPBE": 1.04}, "agreement_of_the_functionals": {"spread_of_the_barrier": "0.62 eV, or 24% of HSE06's barrier", "all_give_the_reaction_energy_one_sign": true}, "paths": {"HSE06": {"distance_along_it_angstrom": [0.0, 0.45, 1.03, 1.56, 2.04, 2.61, 3.08], "uncorrected_energy_eV": [0.0, 0.18, 1.38, 2.62, 1.94, 1.38, 1.28], "lengths_angstrom": {"Ga137–H293": [1.61, 1.65, 2.0, 2.42, 2.84, 3.31, 3.6], "N241–H293": [2.7, 2.46, 1.95, 1.36, 1.05, 1.03, 1.02]}}, "r²SCAN": {"distance_along_it_angstrom": [0.0, 0.46, 1.05, 1.56, 2.09, 2.57, 3.05], "uncorrected_energy_eV": [0.0, 0.19, 1.46, 2.57, 1.85, 1.39, 1.27], "lengths_angstrom": {"Ga137–H293": [1.61, 1.65, 2.03, 2.43, 2.88, 3.29, 3.6], "N241–H293": [2.7, 2.46, 1.92, 1.36, 1.05, 1.03, 1.03]}}}, "hydrogen's_vibrations_in_r²SCAN": {"moving_atoms_with_all_others_held": ["H293"], "harmonic_modes_per_cm": {"start": [677, 769, 1655], "top": ["1423i", 1131, 1268], "end": [918, 1087, 3245]}, "zero_point_energy_to_add_eV": {"barrier": {"H": -0.044, "D": -0.031}, "reverse_barrier": {"H": -0.177, "D": -0.125}, "reaction_energy": {"H": 0.133, "D": 0.094}}}, "rates": {"about": "Estimates as (kT/h) exp(−barrier/kT), with any zero-point term above, and with no entropy or tunnelling. They are for atoms that already lie as at that end, so the supply of a reactant isn't in them. A barrier under 0.15 eV has none, nor has a path with no top between its ends, or an end that is held or that lies over a dip. The isotope ratio is from the harmonic partition functions of the modes above. An error of 0.1 eV is a factor of 18 at 125 °C, and of 6 at 400 °C.", "forward at 125 °C": {"log10_per_second": {"HSE06": -19.7, "HISS": -23.6, "r²SCAN": -18.9, "RPBE": -15.8}, "spread_in_decades": 7.8, "rate_over_that_with_D_for_every_moving_H": 1.7}, "forward at 400 °C": {"log10_per_second": {"HSE06": -6.1, "HISS": -8.5, "r²SCAN": -5.7, "RPBE": -3.8}, "spread_in_decades": 4.7, "rate_over_that_with_D_for_every_moving_H": 1.5}, "reverse at 125 °C": {"log10_per_second": {"HSE06": -1.9, "HISS": -3.1, "r²SCAN": -1.3, "RPBE": -0.9}, "spread_in_decades": 2.2, "rate_over_that_with_D_for_every_moving_H": 4.7}, "reverse at 400 °C": {"log10_per_second": {"HSE06": 4.4, "HISS": 3.7, "r²SCAN": 4.7, "RPBE": 5.0}, "spread_in_decades": 1.3, "rate_over_that_with_D_for_every_moving_H": 2.6}}, "electrons_in_HSE06": {"gap of GaN, eV": 3.21, "start": {"iao_charges": {"H293": -0.18, "Ga137": 0.72, "N241": -1.03}}, "top": {"iao_charges": {"H293": 0.18, "Ga137": 0.44, "N241": -0.93}, "localised orbitals over the valence edge of GaN": [{"eV": 1.21, "spin": "both", "filling": 1.0, "largest_shares": {"Ga137": 0.22, "H293": 0.19, "N241": 0.1, "Si201": 0.06}}, {"eV": 4.66, "spin": "both", "filling": 0.0, "largest_shares": {"Ga137": 0.1, "Si217": 0.1, "Si201": 0.05, "N241": 0.05}}]}, "end": {"iao_charges": {"H293": 0.28, "Ga137": 0.5, "N241": -0.84}, "localised orbitals over the valence edge of GaN": [{"eV": 1.02, "spin": "both", "filling": 1.0, "largest_shares": {"Ga137": 0.25, "Si201": 0.21, "N272": 0.08, "N124": 0.07}}]}}, "ends_in_HSE06": {"start": [{"atom": "H293", "bonds_angstrom": {"Ga137": 1.612}}, {"atom": "Ga137", "bonds_angstrom": {"H293": 1.612, "N121": 1.946, "N124": 1.965, "N132": 1.968}, "bond_angles_degrees": [103.1, 105.4, 109.4, 109.7, 111.1, 118.1]}, {"atom": "N241", "bonds_angstrom": {"Si217": 1.812, "Si203": 1.824, "Si201": 1.842}, "bond_angles_degrees": [112.4, 115.1, 129.6]}], "end": [{"atom": "H293", "bonds_angstrom": {"N241": 1.025}}, {"atom": "Ga137", "bonds_angstrom": {"N124": 2.008, "N132": 2.03, "N121": 2.044}, "bond_angles_degrees": [97.4, 101.7, 107.7]}, {"atom": "N241", "bonds_angstrom": {"H293": 1.025, "Si203": 1.915, "Si217": 1.928, "Si201": 2.134}, "bond_angles_degrees": [93.2, 98.6, 103.4, 107.4, 115.6, 130.0]}]}, "near_atoms_in_HSE06_angstrom": {"start": {"H293": [-0.3, 0.78, -1.0], "N241": [0.62, 0.13, 1.46], "Si201": [1.57, 1.0, 0.14], "Si203": [-1.01, 0.84, 1.84], "H154": [0.67, -2.2, -0.32], "N272": [2.07, -0.32, -0.89], "Ga137": [-0.55, 0.63, -2.58], "N291": [-2.51, 0.47, 1.07], "N281": [-0.67, 2.41, 1.4], "N240": [-2.03, -1.99, -0.48], "Si229": [-2.7, -1.21, 0.81], "Si217": [1.68, -0.94, 2.47], "N153": [0.46, -3.13, -0.7], "N157": [1.54, 2.79, -0.57], "N278": [3.23, 1.04, 0.84], "N132": [0.68, -0.71, -3.33], "N289": [2.99, -1.63, 1.48], "Ga139": [2.44, -0.18, -2.73], "H178": [2.37, 1.71, 2.62], "N267": [0.65, -2.23, 3.08], "N121": [-2.32, 0.09, -3.18], "N181": [-1.45, 1.02, 3.48], "Si191": [0.49, 3.0, 2.54], "N124": [-0.14, 2.42, -3.27], "N177": [1.65, 2.02, 3.28]}, "top, those over 0.1 Å from the start": {"H293": [0.0, 0.0, 0.0], "N241": [0.51, 0.09, 1.26], "Si201": [1.56, 1.04, -0.03], "Si203": [-1.11, 0.89, 1.81], "Ga137": [-0.48, 0.6, -2.3], "H178": [2.31, 1.65, 2.56], "N177": [1.55, 1.9, 3.2]}, "end, those over 0.1 Å from the start": {"H293": [0.14, -0.84, 0.84], "N241": [0.46, -0.05, 1.42], "Si201": [1.32, 0.97, -0.25], "Si203": [-1.17, 0.85, 1.86], "H154": [0.72, -2.19, -0.41], "N272": [2.03, -0.52, -0.95], "Ga137": [-0.41, 0.69, -2.36], "N291": [-2.62, 0.46, 1.06], "N157": [1.55, 2.91, -0.66], "N278": [3.06, 1.05, 0.7], "H178": [2.27, 1.57, 2.51], "N121": [-2.24, 0.15, -3.11], "N177": [1.53, 1.84, 3.18]}}, "other_routes_in_r²SCAN": ["Its top lies 0.47 eV under the given one's, and in it Si201–N278 also breaks.", "Its top lies 0.05 eV over the given one's."], "run_times": ["r²SCAN relaxation in our DFT code (292 atoms): 60 s on 16 vCPUs (AMD EPYC).", "r²SCAN single point with a search for lower states in our DFT code, 4 runs (292 atoms): 124 to 479 s each on 16 vCPUs (AMD EPYC, Intel Xeon).", "sketches of the reaction's routes from a model of springs: 3 s on 2 vCPUs (AMD EPYC).", "searches for saddles and their ends with a learned potential, and not DFT (292 atoms): 19 s on one shared H100.", "r²SCAN single point in our DFT code, 4 runs (292 atoms): 67 to 100 s each on 16 vCPUs (AMD EPYC, Intel Xeon).", "r²SCAN relaxation of a reaction's end in our DFT code, 8 runs (292 atoms): 103 to 211 s each on 16 vCPUs (AMD EPYC, Intel Xeon).", "r²SCAN elastic band in our DFT code, 3 runs (292 atoms): 1,086 to 2,204 s each on 16 vCPUs (AMD EPYC, Intel Xeon).", "HSE06 relaxation in our DFT code (292 atoms): 520 s on 16 vCPUs (AMD EPYC).", "HSE06 single point with a search for lower states in our DFT code (292 atoms): 599 s on 32 vCPUs (AMD EPYC).", "HSE06 relaxation of a reaction's end in our DFT code, 2 runs (292 atoms): 655 to 669 s each on 16 vCPUs (AMD EPYC 9755, Intel Xeon).", "HSE06 elastic band in our DFT code (292 atoms): 5,181 s on 32 vCPUs (Intel Xeon).", "HSE06 single point with a search for lower states in our DFT code, 3 runs (292 atoms): 40 to 47 s each on one H100.", "HISS single point with a search for lower states in our DFT code, 3 runs (292 atoms): 54 to 70 s each on one H100.", "HISS single point with a search for lower states in our DFT code (292 atoms): 620 s on 32 vCPUs (AMD EPYC).", "RPBE single point with a search for lower states in our DFT code, 4 runs (292 atoms): 113 to 360 s each on 16 vCPUs (AMD EPYC, Intel Xeon).", "r²SCAN displacements of hydrogen in our DFT code, 3 runs (292 atoms): 461 to 666 s each on 16 vCPUs (Intel Xeon)."]}